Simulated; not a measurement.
{"formula": "CaSeO4", "space_group": "I4_1/a", "property": "point defect", "of": {"defect": "interstitial O"}, "method": {"name": "HSE06 supercell at one k-point, with the atoms held where r²SCAN left them after a search in PBEsol, and corrected for its size", "program": "VASP 6.6.1, with our DFT code for the band gap and the permittivities, and pydefect 0.10.1 for the correction"}, "notes": ["Charges from +4 to −2 were calculated, in a supercell of 60 atoms whose images lie 9.9 Å apart. There, at one mean-value k-point, away from Γ, VASP relaxed 25 defect structures with PBEsol, and then, with r²SCAN, the best at each charge that the defect held. A relaxation stops, often at its first step in the second functional, once it is predicted to gain under 4 meV more in the first or 8 meV in the second, and that gain is counted. One that runs out of steps may have up to 50 meV left. The size correction (after Kumagai and Oba) uses a static permittivity of 8.7 to 10.1 by axis.", "Each charge's spin was chosen at a k-point that splits degenerate levels, and in PBEsol unless another came close there, so a higher one may be the true one. Only its likeliest places were calculated, so a lower one may have been missed. Only the nearest neighbours are listed, so longer bonds may be left out.", "The remaining notes are on the crystal's structure and ground state.", "The gap in r²SCAN is typically 20 to 30% too narrow, by our tests."], "caution": "Some of these results are doubtful; see the notes after them.", "structure": {"origin_choice": 2, "cell": {"a": 5.055, "c": 11.631}, "sites": [["Ca", "4a", 0, 0.25, 0.125], ["Se", "4b", 0, 0.25, 0.625], ["O", "16f", 0.1319, 0.009, 0.7014]], "relaxed_in": "r²SCAN", "starting_structure": "a calculated one from the Materials Project"}, "values": {"host_band_gap_eV": 5.78, "stable_charges": null, "transition_levels": [{"charges": "+2/+1", "above_valence_band_eV": 1.44, "below_conduction_band_eV": 4.34}, {"charges": "+1/0", "above_valence_band_eV": 1.84, "below_conduction_band_eV": 3.94}, {"charges": "0/-2", "above_valence_band_eV": 3.85, "below_conduction_band_eV": 1.93}]}, "ground_state": {"method": "r²SCAN", "program": "our DFT code", "energy_above_hull_meV_per_atom": 0, "magnetic_order": "none"}, "notes_on_the_results": {"notes": ["VASP then ran HSE06 on five of the defect's structures and on the perfect cell, with the atoms held. Those are the states that were stable in r²SCAN or might become so, and the hybrid hasn't tested any other charge. The valence-band top is the perfect cell's highest level, moved by r²SCAN's step from its k-point to the true top, and the gap of 5.8 eV is HSE06's by our DFT code.", "The study in r²SCAN has these doubts. A separate search, for the crystal's doping limits, found this defect lower, with a formation energy at the valence-band top of 15.84 eV at a charge of −3. So which charges are stable isn't settled, nor is any level or energy that this undercuts. The hybrid ran only on its structures, so a level beside a charge of −3 isn't settled here either.", "As the Fermi level rises through the gap, the defect's charge seems to go from +2 to +1, then 0, then −2. (+2/+1) lies 1.44 eV above the valence-band top and 4.34 eV below the conduction-band bottom. (+1/0) lies 1.84 eV above the valence-band top and 3.94 eV below the conduction-band bottom. (0/−2) lies 3.85 eV above the valence-band top and 1.93 eV below the conduction-band bottom. It takes more than one electron at once (negative U), and there the charge −1 lies 0.20 eV higher.", "Counting from the valence-band top, the study from r²SCAN's energies, in the same gap, has (+2/+1) at 1.38 eV; (+1/0) at 1.80 eV; (0/−2) at 3.70 eV.", "At a charge of −2, it has 2 Se at 1.82 to 2.12 Å and 2 Ca at 2.42 to 2.62 Å, and 2 O atoms have moved 0.7 to 0.8 Å away from it. At a charge of 0, it has 1 O at 1.48 Å. At a charge of +1, with one unpaired electron and 91% of the atoms' spin on two O, it has 1 O at 1.32 Å. At a charge of +2, with two unpaired electrons and 91% of the atoms' spin on two O, it has 1 O at 1.23 Å, and one Se atom has moved 1.1 Å away from it.", "At a charge of +2, HSE06 leaves a force of 1.7 eV/Å, net of any in the perfect cell, on an atom, so that state might gain up to some tenths of an eV by relaxing.", "HSE06 often makes so wide a gap too narrow, by a few tenths of an eV or, in the widest, by over 2 eV, so levels may lie further from one edge or both than is given, and one just inside the true gap may be missed.", "Another form of this crystal is 1 meV per atom lower, so this one may be unstable to a distortion that this supercell can't hold."], "on_the_method": {"known_error": "This sort of defect wasn't checked systematically, but donors' levels deeper than 0.1 eV were 0.3 eV from measured ones on average, and anion vacancies' 0.5 eV."}}, "run_times": {"this_property": ["Our DFT code, r²SCAN single point (12 atoms, 75 k-points): 6 s on 4 vCPUs (AMD EPYC).", "Our DFT code, HSE06 single point with band energies (12 atoms, 32 k-points, bands at 1 k-point): 21 s on 16 vCPUs (AMD EPYC).", "Our DFT code, r²SCAN single point with band energies (12 atoms, 128 k-points, bands at 4 k-points): 9 s on 4 vCPUs (AMD EPYC).", "Our DFT code, r²SCAN DFPT Γ-point phonons, permittivity and Born charges with their ground state (12 atoms, 75 k-points, further k-points of its own for the field's response): 24 s on 16 vCPUs (Intel Xeon).", "pydefect, finite-size charge corrections, 30 runs: 1 to 3 s each on 4 vCPUs, summing to 64 s.", "Its runs, timed or not, include those on the perfect crystal, and the semilocal search for the defect's structures."]}}